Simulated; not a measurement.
{"material": "AlN with Lu on 8.33% of the cation sites, as a (0001) film at +2% biaxial strain", "wanted": "its permittivity, stiffness and piezoelectric constants", "series": ["AlN with 4 X on cation sites, in a cell of 48 formula units, as a film at +2% strain: the element X changes", "AlN with 4 Lu on cation sites, in a cell of 48 formula units, as a film: the strain changes", "AlN with n Lu on cation sites, in a cell of 48 formula units, as a film at +2% strain: the number n changes"], "method": "Plane-wave PAW DFT in our DFT code, at 0 K, in a neutral periodic cell of 48 formula units, Al44Lu4N48, with a smooth cutoff centred at 570 eV (510 in HSE06). Structures were searched with the learned potential PET-MAD, and relaxed on the forces of r²SCAN+rVV10. The cations are in one fixed quasi-random arrangement. The film is a bulk cell with no surfaces, whose plane is held at this strain from the same composition's stress-free wurtzite phase (positive is tensile). Its height is free. Values in r²SCAN, PBEsol and LDA are each relaxed again in that functional, on its own lattice. Gaps are between the last filled and the first empty level on four k-points that include Γ, after a search for lower electronic states, and HSE06's are on the r²SCAN+rVV10 structures. Optical permittivities and Born charges are by perturbation theory, on k-points that our DFT code refines. The ions' harmonic response, the stiffness and the Berry phases are by finite differences on the k-point (¼, ¼, ¼).", "definitions": "Permittivities are relative and at fixed strain, stiffnesses are at fixed field, and piezoelectric constants are the proper ones. All are those of one domain, with no part from moving walls, hopping defects or a change of phase. Axis 3 is c, from a cation to the anion that it bonds along c, and the tensors are averaged about it. d33f = e33/C33 and e31f = e31 − e33·C13/C33 are a clamped film's, kt² = e33²/(e33² + ε₀·ε33·C33), and the sound speed is the longitudinal one at open circuit. Stiffnesses are the slopes of the stress in the strained state, and C13 is that of σ3. The effective polar frequency is that at which one vibration with all the Born charges' strength would give the ions' part of the permittivity. The shifts are means along axis 3, for a field or a strain along it, and linearity is tested only there. Coordinations are Hoppe's effective ones.", "known_errors": ["Mean errors of r²SCAN+rVV10 against measurements at room temperature, with marks that were set beforehand: undoped wurtzites' stiffness, 5% on 15 values (mark 10%); undoped wurtzites' piezoelectric constants, 17% on 6 values (mark 20%); undoped wurtzites' static permittivity, 8% on 5 values (mark 15%); AlScN's stiffness, 5% on 14 values (mark 10%) and 8% on 6 changes with doping (mark 50%); AlScN's piezoelectric constants e, 10% on 11 values (mark 20%) and 22% on 2 changes with doping (mark 50%); AlScN's piezoelectric constants d, 13% on 7 values (mark 30%); d33 in wurtzite alloys other than AlScN, 57% on 4 values (mark 30%), which misses; their gain in d33, 37% on 6 changes with doping (mark 50%); AlN alloys' coupling, 36% on 7 values (mark 30%) and 65% on 2 changes with doping (mark 50%), which misses; AlN alloys' sound speed, 6% on 5 values (mark 7%) and 20% on 3 changes with doping (mark 50%); AlN alloys' static permittivity, 19% on 8 values (mark 20%); wurtzites' optical permittivity, 12% on 11 values (mark 10%) and 37% on 5 changes with doping (mark 50%), which misses.", "For AlN and its alloys alone, the sizes were off by these amounts: static permittivity −35 to +15% (9 values); constants e −13 to +24% (14 values); constants d −22 to +28% (9 values); coupling −4 to +94% (7 values); stiffness −16 to +14% (19 values); optical permittivity −6 to −3% (3 values).", "Most alloys' measured values are films' or resonators', and laboratories differ by up to about half, so that error may not all be the method's. Strained films, GaN's piezoelectric constants and hosts other than AlN, GaN and ZnO weren't checked against measurements.", "Against denser k-meshes, in three alloys, the semilocal permittivities, stiffnesses and e33 moved by 0.2% at most, and the shears' e by under 2%.", "In 8 polar cells VASP, along our DFT code's patterns of shifts, differed on average by 12.6% in the ions' part of ε33, 1.2% in e33 and 0.3% in C33.", "In 12 nitride alloys, the standard deviation between two or three quasi-random arrangements was 0 to 8% in e33, 1 to 12% in d33f and 0 to 5% in ε33."], "phases": {"wurtzite": {"static_permittivity_33": {"r²SCAN+rVV10": 10.52, "r²SCAN": 10.52, "PBEsol": 11.32, "LDA": 11.04}, "static_permittivity_11": {"r²SCAN+rVV10": 8.54, "r²SCAN": 8.58, "PBEsol": 9.06, "LDA": 8.84}, "optical_permittivity_33": {"r²SCAN+rVV10": 4.63, "r²SCAN": 4.61, "PBEsol": 5.07, "LDA": 4.96}, "optical_permittivity_11": {"r²SCAN+rVV10": 4.46, "r²SCAN": 4.45, "PBEsol": 4.85, "LDA": 4.76}, "e33_C_per_m2": {"r²SCAN+rVV10": 2.15, "r²SCAN": 2.09, "PBEsol": 2.27, "LDA": 2.35}, "e31_C_per_m2": {"r²SCAN+rVV10": -0.55, "r²SCAN": -0.52, "PBEsol": -0.6, "LDA": -0.63}, "e15_C_per_m2": {"r²SCAN+rVV10": -0.17, "r²SCAN": -0.16, "PBEsol": -0.2, "LDA": -0.21}, "d33f_pm_per_V": {"r²SCAN+rVV10": 7.67, "r²SCAN": 7.44, "PBEsol": 8.99, "LDA": 8.92}, "e31f_C_per_m2": {"r²SCAN+rVV10": -1.42, "r²SCAN": -1.34, "PBEsol": -1.6, "LDA": -1.68}, "thickness_coupling_kt2_percent": {"r²SCAN+rVV10": 15.0, "r²SCAN": 14.3, "PBEsol": 16.9, "LDA": 17.7}, "C33_GPa": {"r²SCAN+rVV10": 280, "r²SCAN": 281, "PBEsol": 253, "LDA": 264}, "C11_GPa": {"r²SCAN+rVV10": 337, "r²SCAN": 335, "PBEsol": 315, "LDA": 331}, "C12_GPa": {"r²SCAN+rVV10": 118, "r²SCAN": 114, "PBEsol": 115, "LDA": 122}, "C13_GPa": {"r²SCAN+rVV10": 113, "r²SCAN": 110, "PBEsol": 112, "LDA": 118}, "C44_GPa": {"r²SCAN+rVV10": 121, "r²SCAN": 121, "PBEsol": 112, "LDA": 117}, "sound_speed_along_c_km_per_s": {"r²SCAN+rVV10": 9.09, "r²SCAN": 9.08, "PBEsol": 8.75, "LDA": 8.86}, "gap_eV": {"r²SCAN+rVV10": 4.13, "r²SCAN": 4.14, "PBEsol": 3.42, "LDA": 3.69, "HSE06": 4.86}, "lattice_constants_A": {"r²SCAN+rVV10": [3.22, 4.935], "r²SCAN": [3.224, 4.945], "PBEsol": [3.228, 4.935], "LDA": [3.202, 4.893]}, "what_explains_them_in_r²SCAN+rVV10": {"c_over_a": 1.533, "mean_u": 0.391, "least_and_most_buckling_of_a_column_A": [0.39, 0.58], "volume_per_cation_site_A3": 22.15, "density_g_per_cm3": 3.997, "by_element": {"Al": {"coordination": 4.0, "bond_A": 1.915, "bader_charge_e": 2.49, "born_charge_11_33_e": [2.56, 2.74], "shift_against_N_pm_per_MV_per_cm": 0.24, "shift_against_N_pm_per_percent_of_strain": 1.11}, "Lu": {"coordination": 4.1, "bond_A": 2.163, "bader_charge_e": 1.95, "born_charge_11_33_e": [2.8, 3.2], "shift_against_N_pm_per_MV_per_cm": 0.39, "shift_against_N_pm_per_percent_of_strain": 2.51}, "N": {"coordination": 3.9, "bond_A": 1.923, "bader_charge_e": -2.45, "born_charge_11_33_e": [-2.58, -2.78]}}, "mean_stress_in_the_plane_GPa": 7.9, "effective_polar_frequency_11_33_per_cm": [620, 553], "ions'_part_of_the_permittivity_33": {"linear": 5.89, "between fields of ±1 MV/cm": 5.88}, "with_the_ions_clamped": {"e33_C_per_m2": -0.34, "C33_GPa": 408}, "ions'_part_of_e33_C_per_m2": {"linear": 2.49, "between strains of ±0.5%": 2.49}}}}, "changes": {"from": "AlN with Lu on 8.33% of the cation sites, as a (0001) film at 0% biaxial strain", "the wurtzite phase's static permittivity along c": {"r²SCAN+rVV10": 0.59, "r²SCAN": 0.57, "PBEsol": 0.72, "LDA": 0.71, "methods_agree_on_the_sign": "yes"}, "the wurtzite phase's e33, in C/m²": {"r²SCAN+rVV10": 0.44, "r²SCAN": 0.44, "PBEsol": 0.49, "LDA": 0.5, "methods_agree_on_the_sign": "yes"}, "the wurtzite phase's d33 with its plane clamped, in pm/V": {"r²SCAN+rVV10": 2.5, "r²SCAN": 2.43, "PBEsol": 3.11, "LDA": 3.08, "methods_agree_on_the_sign": "yes"}, "the wurtzite phase's thickness coupling kt², in %": {"r²SCAN+rVV10": 5.9, "r²SCAN": 5.7, "PBEsol": 6.9, "LDA": 7.1, "methods_agree_on_the_sign": "yes"}, "the wurtzite phase's C33, in GPa": {"r²SCAN+rVV10": -50, "r²SCAN": -49, "PBEsol": -50, "LDA": -53, "methods_agree_on_the_sign": "yes"}}, "r²SCAN+rVV10_structure_of_the_wurtzite_phase": {"cell_A": [[9.659, 0.0, 0.0], [0.0, 11.153, 0.0], [0.0, 0.0, 9.87]], "fractional_positions": {"Al": "0.9990 0.0023 0.0003; 0.1650 0.2502 0.9991; 0.0010 0.1663 0.2513; 0.1567 0.4141 0.2468; 0.9940 0.9994 0.5017; 0.1604 0.2520 0.5012; 0.9997 0.1671 0.7501; 0.1624 0.4188 0.7542; 0.9984 0.5008 0.0001; 0.1644 0.7495 0.0004; 0.0030 0.6674 0.2513; 0.1581 0.9153 0.2461; 0.9936 0.4979 0.5019; 0.1591 0.7539 0.5017; 0.0005 0.6659 0.7501; 0.1633 0.9168 0.7562; 0.3322 0.0003 0.0038; 0.5006 0.2468 0.0047; 0.3300 0.1726 0.2475; 0.5075 0.4076 0.2507; 0.5061 0.2440 0.4972; 0.3314 0.1613 0.7544; 0.3318 0.5012 0.0090; 0.4950 0.7532 0.9951; 0.3288 0.6792 0.2485; 0.5031 0.9193 0.2465; 0.5058 0.7535 0.5063; 0.3273 0.6707 0.7526; 0.5006 0.9177 0.7548; 0.6688 0.0002 0.9999; 0.8345 0.2487 0.0006; 0.6701 0.1634 0.2501; 0.8362 0.4103 0.2512; 0.6740 0.9973 0.5010; 0.8335 0.2484 0.5003; 0.6687 0.1601 0.7504; 0.8388 0.4158 0.7519; 0.6693 0.4941 0.0011; 0.8405 0.7539 0.9978; 0.8386 0.9205 0.2506; 0.6783 0.4998 0.5038; 0.8351 0.7508 0.5049; 0.6722 0.6698 0.7537; 0.8357 0.9174 0.7515", "Lu": "0.3319 0.9993 0.4878; 0.4994 0.4138 0.7426; 0.3288 0.5037 0.4777; 0.6671 0.6679 0.2392", "N": "0.9996 0.0047 0.1918; 0.1636 0.2506 0.1906; 0.9986 0.1638 0.4457; 0.1410 0.4082 0.4363; 0.0001 0.0014 0.6959; 0.1671 0.2509 0.6969; 0.0000 0.1672 0.9427; 0.1662 0.4175 0.9494; 0.9960 0.5017 0.1922; 0.1632 0.7501 0.1915; 0.9982 0.6633 0.4463; 0.1421 0.9102 0.4365; 0.9997 0.4995 0.6958; 0.1629 0.7538 0.6960; 0.0009 0.6656 0.9422; 0.1650 0.9168 0.9499; 0.3304 0.0027 0.2038; 0.5016 0.2439 0.1962; 0.3306 0.1885 0.4376; 0.5231 0.4080 0.4491; 0.3300 0.9959 0.7083; 0.4999 0.2258 0.6885; 0.3326 0.1668 0.9485; 0.4970 0.4152 0.9616; 0.3332 0.5015 0.2105; 0.4818 0.7619 0.1835; 0.3330 0.6949 0.4401; 0.5231 0.9099 0.4377; 0.3139 0.5105 0.6968; 0.5001 0.7504 0.7017; 0.3306 0.6664 0.9464; 0.5005 0.9199 0.9468; 0.6702 0.9994 0.1918; 0.8360 0.2463 0.1944; 0.6713 0.1615 0.4430; 0.8345 0.4134 0.4442; 0.6694 0.9957 0.6954; 0.8324 0.2492 0.6944; 0.6674 0.1665 0.9445; 0.8354 0.4140 0.9441; 0.6707 0.4800 0.1906; 0.8541 0.7613 0.1885; 0.6689 0.6656 0.4590; 0.8346 0.9150 0.4448; 0.6869 0.5087 0.6958; 0.8369 0.7530 0.6986; 0.6682 0.6668 0.9538; 0.8346 0.9188 0.9432"}}, "run_times": ["one phase's search with PET-MAD, and its r²SCAN+rVV10 relaxations in our DFT code (96 atoms): 211 s on 4 vCPUs (AMD EPYC).", "one phase's search with PET-MAD, and its r²SCAN+rVV10 relaxations in our DFT code (96 atoms): 113 s on 8 vCPUs (AMD EPYC).", "one phase's r²SCAN+rVV10 relaxations in our DFT code as a clamped film, with starts and steps from PET-MAD (96 atoms): 111 s on 8 vCPUs (AMD EPYC).", "r²SCAN+rVV10 relaxations and responses to fields and strains, for 1 phase, in our DFT code (96 atoms): 1,243 s on 16 vCPUs (AMD EPYC 9755).", "the phases relaxed again in r²SCAN, in our DFT code, with steps from PET-MAD (96 atoms): 185 s on 8 vCPUs (Intel Xeon).", "r²SCAN relaxations and responses to fields and strains, for 1 phase, in our DFT code (96 atoms): 1,248 s on 16 vCPUs (Intel Xeon).", "the phases relaxed again in PBEsol, in our DFT code, with steps from PET-MAD (96 atoms): 131 s on 8 vCPUs (Intel Xeon).", "PBEsol relaxations and responses to fields and strains, for 1 phase, in our DFT code (96 atoms): 497 s on 16 vCPUs (AMD EPYC).", "the phases relaxed again in LDA, in our DFT code, with steps from PET-MAD (96 atoms): 130 s on 8 vCPUs (Intel Xeon).", "LDA relaxations and responses to fields and strains, for 1 phase, in our DFT code (96 atoms): 395 s on 16 vCPUs (Intel Xeon).", "HSE06 single points in our DFT code, with a search for lower electronic states (96 atoms): 296 s on 16 vCPUs (Intel Xeon)."]}